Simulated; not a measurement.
{"formula": "Sc3Se4", "space_group": "Cmmm", "property": "Bader charges", "method": {"name": "r²SCAN, with Bader's analysis of the density", "program": "our DFT code", "known_error": "In our tests on over 100 crystals, our DFT code's and VASP's mean charges of an element differed by 0.01 e in the median, and by about 0.3 e at most, in perchlorates, where our DFT code's match a calculation with all the electrons."}, "notes": ["Sites are numbered by element in the order of the structure's list, and are given only where an element's atoms differ by 0.05 e or more.", "A Bader charge is not an oxidation state: in a salt it's usually smaller, and in an alloy it also counts how the atoms share the space.", "Our own script averages the atoms' charges, and gives any maximum of the density on a bond between two like atoms of a non-metal or metalloid to those atoms.", "Electrons between the atoms, as in an electride, count as an atom's unless the density has a maximum there."], "values": {"mean_charges_e": {"Sc": 1.73, "Se": -1.3}, "charges_of_unlike_sites_e": {"Se1": -1.25, "Se2": -1.35}, "mean_basin_volumes_Å3": {"Sc": 10.9, "Se": 31.6}}, "structure": {"cell": {"a": 7.744, "b": 10.703, "c": 3.845}, "sites": [["Sc", "2a", 0, 0, 0], ["Sc", "4f", 0.25, 0.25, 0.5], ["Se", "4h", 0.2457, 0, 0.5], ["Se", "4i", 0, 0.255, 0]], "relaxed_in": "r²SCAN", "starting_structure": "a calculated one, made by putting other elements into a structure from the Materials Project or the Crystallography Open Database and relaxing it with the learned potential PET-OMat"}, "ground_state": {"method": "r²SCAN", "program": "our DFT code", "energy_above_hull_meV_per_atom": 0, "magnetic_order": "none"}, "run_times": {"this_property": ["Our DFT code, r²SCAN single point with Bader charges (7 atoms, 600 k-points): 25 s on 4 vCPUs (Intel Xeon)."]}}